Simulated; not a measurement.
{"formula": "Rb3Na2CuF9", "space_group": "P-3m1", "property": "plasma frequency and Fermi velocity", "method": {"name": "r²SCAN", "program": "The DFT code and BoltzTraP2 26.3.1", "known_error": "In our tests on 28 metals, its plasma frequencies missed the measured ones by 13% in the median and were mostly too high, most of all in the magnets Fe and FeSn, at 1.7 and 2.6 times the measured."}, "notes": ["BoltzTraP2 interpolated the bands from 306 irreducible k-points. The sums over the Fermi surface are at 300 K, without spin–orbit coupling. The plasma frequency is Drude's, unscreened. All electrons are taken to have one mean free path λ, which isn't calculated. Correlations that make electrons heavier are left out.", "These are the figures of the magnetic order that is given, and can change much with that order.", "The remaining notes are on the crystal's structure and ground state.", "Without a U, r²SCAN can turn an insulating oxide or halide with moments into a metal.", "r²SCAN can give a metal moments that are too large, or that the real one lacks, and can choose the wrong order."], "caution": "Some of these results are doubtful; see the notes after them.", "structure": {"cell": {"a": 5.916, "c": 7.499}, "sites": [["Rb", "1a", 0, 0, 0], ["Rb", "2d", "1/3", "2/3", 0.3227], ["Na", "2d", "1/3", "2/3", 0.8106], ["Cu", "1b", 0, 0, 0.5], ["F", "3e", 0.5, 0, 0], ["F", "6i", 0.1503, 0.8497, 0.6442]], "relaxed_in": "r²SCAN", "starting_structure": "a calculated one from the Alexandria database"}, "values": {"plasma_frequency_eV": 0.68, "rms_fermi_velocity_1e5_m_per_s": 0.56, "resistivity_times_mean_free_path_1e-16_ohm_m2": 77.4, "lowest_plasma_frequency_eV": 0.08, "highest_plasma_frequency_eV": 0.83, "resistivity_times_mean_free_path_along_best_axis_1e-16_ohm_m2": 52.7, "resistivity_times_mean_free_path_along_worst_axis_1e-16_ohm_m2": null, "spin_polarisation_of_current_percent": -77}, "ground_state": {"method": "r²SCAN", "program": "dft", "energy_above_hull_meV_per_atom": 34, "magnetic_order": "ferromagnetic"}, "notes_on_the_results": {"notes": ["The plasma frequency is 0.83 eV in the ab plane and 0.08 along c, with a root mean square of 0.68.", "The resistivity times λ is 52.7 × 10⁻¹⁶ Ω m² in the ab plane and 1300 along c, with a harmonic mean of 77.4. A product of over 999 isn't given as a value, since it is only rough, and the k-mesh's noise can make it far too low.", "The mean plasma frequency is 0.23 eV for the majority spin and 0.64 eV for the minority spin, which add in squares. In these sums the two spins have 0.43 and 0.43 states per eV and atom, with root-mean-square velocities of 0.27 and 0.75 × 10⁵ m/s. With one relaxation time, the current's spin polarisation is 77%, in favour of the minority spin.", "A plasma frequency under 0.2 eV may be mostly the k-mesh's noise.", "The remaining notes are on the crystal's structure and ground state.", "The ground state's Fermi level lies less than 0.1 eV below a gap of about 1.9 eV, with 1 hole between them for every 15 atoms."]}, "run_times": {"this_property": ["r²SCAN single point with band energies, 5 runs (15 atoms, 525 k-points, spin-polarised): from 26 s (bands at 55 k-points) to 71 s (bands at 101 k-points) on 16 vCPUs (Intel Xeon), summing to 4.2 min.", "BoltzTraP2, band interpolation and Boltzmann transport, 3 runs (15 atoms, 5 bands): from 2 s (55 irreducible k-points) to 5 s (306 irreducible k-points) on 4 vCPUs (AMD EPYC), summing to 11 s.", "Together these used 68 vCPU-minutes."]}}